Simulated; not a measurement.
{"formula": "K4CrO4(NO3)2", "space_group": "P2_1/c", "property": "band gap", "method": {"name": "HSE06, without phonons or spin–orbit coupling, but for the values that name the coupling", "program": "dft", "known_error": "We have no test on chromates, and in our tests on 35 oxides of other early transition metals with wide gaps, HSE06 lay 1.0 eV above the measured edge of absorption on average."}, "notes": ["The nitrate ion also absorbs light near 4.1 eV, by an excitation within the ion, which a band gap leaves out (in water at 303 nm: Holliman et al., 2017, Sci. Rep. 7, 11105).", "The chromate ion also absorbs light below this gap, by an excitation within the ion, so the gap is no edge of absorption.", "HSE06's band edges were sought on its k-mesh, at points where the ground state's bands lie at or near their edges, and where its own levels pointed to a narrower gap. So a place that symmetry doesn't fix is usually taken from those bands, and is only rough.", "Coordinates of k are in the reciprocal axes of the conventional cell."], "structure": {"cell": {"a": 10.083, "b": 11.1, "c": 9.745, "beta": 106.08}, "sites": [["K", "4e", 0.0781, 0.1273, 0.1076], ["K", "4e", 0.0957, 0.6264, 0.1126], ["K", "4e", 0.358, 0.1227, 0.5344], ["K", "4e", 0.3623, 0.6164, 0.5318], ["Cr", "4e", 0.2052, 0.6158, 0.8089], ["N", "4e", 0.1488, 0.1285, 0.7969], ["N", "4e", 0.4946, 0.1427, 0.2292], ["O", "4e", 0.1407, 0.6172, 0.6347], ["O", "4e", 0.1406, 0.501, 0.8755], ["O", "4e", 0.1434, 0.2265, 0.8588], ["O", "4e", 0.1488, 0.1279, 0.6681], ["O", "4e", 0.1526, 0.0311, 0.8625], ["O", "4e", 0.1631, 0.7415, 0.875], ["O", "4e", 0.373, 0.6009, 0.846], ["O", "4e", 0.3927, 0.5881, 0.2304], ["O", "4e", 0.4191, 0.1278, 0.1034], ["O", "4e", 0.4561, 0.2129, 0.3109]], "relaxed_in": "r²SCAN", "starting_structure": "a measured one from the Crystallography Open Database"}, "values": {"band_gap_eV": 4.73, "gap_type": "indirect, but nearly direct", "valence_top_at": "zone-boundary point k = (0.5, 0, 0)", "conduction_bottom_at": "near k = (0.17, 0, 0.39)", "least_direct_gap_eV": 4.74, "least_direct_gap_at": "Γ", "band_gap_with_spin_orbit_eV": 4.73}, "ground_state": {"method": "r²SCAN", "program": "dft", "energy_above_hull_meV_per_atom": 0, "band_gap_eV": 3.4, "magnetic_order": "none"}, "notes_on_the_results": {"notes": ["At their nearest, the two edges' k-points lie 0.29 Å⁻¹ apart.", "Spin–orbit coupling doesn't change the gap in r²SCAN on this structure, and so is taken not to change HSE06's."]}, "run_times": {"this_property": ["HSE06 single point with band energies (68 atoms, 6 k-points, bands at 7 k-points): 1.9 min on 32 vCPUs (Intel Xeon).", "r²SCAN+SOC single point with band energies (68 atoms, 8 k-points, with a search for the band edges over many further k-points): 2.0 min on 16 vCPUs (Intel Xeon).", "Together these used 94 vCPU-minutes.", "Of these, the runs added for a study of the band edges with spin–orbit coupling (methods run: r²SCAN+SOC) used 32 vCPU-minutes.", "A calculation may also rest on runs that weren't added for it."]}}